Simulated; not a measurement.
{"material": "Fm-3m PaAs(100) on Pm-3m MgAg(100)", "family": "joints between two conductors", "design": {"substrate": "MgAg", "film": "PaAs", "fit": 1}, "method": "One abrupt interface between two stoichiometric slabs in vacuum, at 0 K, with the film strained to the substrate. Indices are on the axes of each space group's standard setting. Each crystal was relaxed beforehand in r²SCAN+rVV10 in VASP. The learned potential PET-MAD ranked its faces and endings, and with D3 chose the arrangement, and but for magnetic metals and some other magnets set the film's thinning and inner displacements and each slab's far face, which DFT holds as they are. r²SCAN+rVV10 in our DFT code (PAW, 480 eV, dipole correction) relaxed up to 6 Å on each side of the interface, and the same atoms of each slab alone, for up to three pairs of endings. The values are those of the pair with the highest work of separation less the cost of its two cuts, which is the potential's less what the bare slabs gain in DFT.", "check_against_measurements": {"summary": "The works were compared with published values for 30 pairs. The 6 pairs of solid elements, whose values rest on estimated surface energies, were 0.27 J/m² off (root mean square), but the 24 of a metal on a carbide, nitride or boride, mostly measured as liquid drops and then raised by 28% (the median by which the solid metals' calculated surface energies exceed their liquids' measured surface tensions), were 1.3 J/m² too high on average, and their differences hardly beat predicting none (1.15 against 1.26 J/m²). The work functions of 41 faces, nearly all of elements, were 0.31 eV off, and 0.11 eV too low on average. Works between other compounds, and the distance, are unchecked. About a fifth of the library was added after this comparison: most of its magnets, ordered alloys and semimetals, every crystal of over 24 atoms, and those with Pr, Nd or a noble gas.", "properties": {"work of separation": {"bar": "missed, with an error in a change of 1.18 J/m², against a bar of 0.45 and 1.44 for predicting no change", "least_change_taken_as_resolved": "1.45 J/m²"}, "contact potential": {"bar": "missed, with an error in a change of 0.41 eV, against a bar of 0.30 and 0.82 for predicting no change", "least_change_taken_as_resolved": "0.45 eV"}}}, "warnings": ["Nothing tests how far the two crystals would react in time, or whether this interface could be grown. Other faces, endings or oxygen contents can give very different values."], "substrate": {"formula": "MgAg", "space_group": "Pm-3m", "lattice_lengths_A": [3.286, 3.286, 3.286], "face": "(100)", "cells_in_the_ending": 1, "outer_planes_before_relaxing": "Ag, Mg at 1.6 Å", "on_the_relaxed_bare_face": "each element's outermost atom lies at a depth of 0.0 Å for Ag and 1.5 Å for Mg", "bare_work_function_eV": 4.28}, "film": {"formula": "PaAs", "space_group": "Fm-3m", "lattice_lengths_A": [5.767, 5.767, 5.767], "face": "(100)", "cells_in_the_ending": 1, "outer_planes_before_relaxing": "PaAs, PaAs at 2.9 Å", "on_the_relaxed_bare_face": "each element's outermost atom lies at a depth of 0.0 Å for As and 0.4 Å for Pa", "note": "The lattice lengths are the unstrained crystal's, and the bare levels the strained film's.", "bare_work_function_eV": 3.31}, "fit": "5 cells of PaAs(100) on 8 of MgAg(100), with [031] along [011], in 86.4 Å² and 104 atoms; the film is strained by +1.9% and +1.9% in the plane and −0.4% along its normal", "values": {"work_of_separation_J_per_m2": 1.58, "shortest_distance_across_A": 2.57, "contact_potential_eV": -0.97}, "standard_errors": {}, "definitions": {"work_of_separation_J_per_m2": "The energy to part the interface into two relaxed slabs, with the film still strained.", "shortest_distance_across_A": "The shortest distance between an atom of the substrate and one of the film.", "contact_potential_eV": "The film's work function less the substrate's, on the bare faces that join."}, "search": ["the learned potential PET-MAD, with D3's dispersion, relaxed 32 placings of 2 pairs of endings, and has a work of separation of 1.71 J/m² for this one", "MgAg ends, before relaxing and in one cell of its face, in Ag, Mg at 1.6 Å", "PaAs ends, before relaxing and in one cell of its face, in PaAs, PaAs at 2.9 Å"], "other_endings": ["in the same DFT with MgAg ending in Mg, Ag at 1.6 Å, which ranks 0.33 J/m² behind: contact potential −0.25 eV and work of separation 1.26 J/m², with a bare work function of 3.56 eV for MgAg and As–Mg nearest across (its joined cell's furthest atom, of Mg, moved 0.45 Å)"], "bonding": "shortest distance across 2.57 Å (As–Ag, the film's atom first); contacts within 1.17 times their covalent radii and 0.7 Å of both atoms' shortest: As–Ag 6.9 per nm² at 2.57–2.88 Å, Pa–Ag 11.6 per nm² at 2.94–3.57 Å", "structure": {"cell_A": [[6.572, 6.572, 0.0], [-6.572, 6.572, 0.0], [0.0, 0.0, 35.84]], "symbols": "Mg Ag Mg Ag Mg Ag Mg Ag Mg Ag Mg Ag Mg Ag Mg Ag Mg Ag Mg Ag Mg Ag Mg Ag Mg Ag Mg Ag Mg Ag Mg Ag Mg Ag Mg Ag Mg Ag Mg Ag Mg Ag Mg Ag Mg Ag Mg Ag Mg Ag Mg Ag Mg Ag Mg Ag Mg Ag Mg Ag Mg Ag Mg Ag Pa As Pa As Pa As Pa As Pa As Pa As Pa As Pa As Pa As Pa As Pa As Pa As Pa As Pa As Pa As Pa As Pa As Pa As Pa As Pa As", "substrate_atoms": 64, "positions_from_the_learned_potential_A": [[3.29, 9.86, 6.68], [-1.64, 4.93, 8.22], [3.29, 9.86, 9.89], [-1.64, 4.93, 11.49], [3.29, 9.86, 13.13], [-1.75, 4.97, 14.72], [3.25, 9.76, 16.29], [-1.7, 4.87, 17.75], [-3.29, 6.57, 6.68], [-1.64, 8.22, 8.22], [-3.29, 6.57, 9.89], [-1.64, 8.21, 11.49], [-3.29, 6.57, 13.13], [-1.75, 8.2, 14.79], [-3.42, 6.64, 16.59], [-1.59, 8.29, 17.96], [6.57, 6.57, 6.68], [1.64, 1.64, 8.22], [0.0, 13.14, 9.89], [1.64, 1.64, 11.49], [0.0, 0.0, 13.13], [-4.91, 8.21, 14.77], [-6.47, 6.52, 16.51], [1.52, 1.99, 18.01], [-0.0, 3.29, 6.68], [1.64, 4.93, 8.22], [0.0, 3.29, 9.89], [1.64, 4.93, 11.49], [-0.0, 3.29, 13.13], [1.69, 5.01, 14.74], [0.02, 3.39, 16.19], [1.48, 4.98, 17.97], [-0.0, 6.57, 6.68], [1.64, 8.22, 8.22], [0.0, 6.57, 9.89], [1.64, 8.21, 11.49], [-0.0, 6.57, 13.13], [1.66, 8.12, 14.74], [-0.08, 6.6, 16.34], [1.61, 8.19, 17.97], [-0.0, 9.86, 6.68], [-4.93, 4.93, 8.22], [0.0, 9.86, 9.89], [1.64, 11.5, 11.49], [-0.0, 9.86, 13.13], [-4.9, 4.95, 14.77], [0.02, 9.78, 16.3], [1.62, 11.19, 18.01], [3.29, 3.29, 6.68], [4.93, 4.93, 8.22], [-3.29, 9.86, 9.89], [4.93, 4.93, 11.49], [3.29, 3.29, 13.13], [4.96, 4.97, 14.8], [3.28, 3.37, 16.43], [-1.49, 11.32, 18.0], [3.29, 6.57, 6.68], [-1.64, 1.64, 8.22], [3.29, 6.57, 9.89], [4.93, 8.21, 11.49], [3.29, 6.57, 13.13], [4.98, 8.15, 14.74], [3.37, 6.54, 16.52], [-1.5, 1.77, 17.79], [-3.71, 4.06, 28.83], [-5.03, 6.68, 29.16], [-5.01, 6.72, 26.19], [-3.7, 4.09, 26.1], [-3.71, 4.08, 23.27], [-5.02, 6.71, 23.33], [-5.04, 6.67, 20.52], [-3.68, 4.08, 20.34], [0.23, 2.75, 28.83], [-1.09, 5.37, 29.16], [-1.07, 5.4, 26.19], [0.24, 2.78, 26.1], [0.25, 2.77, 23.26], [-1.08, 5.39, 23.35], [-1.03, 5.36, 20.56], [0.19, 2.7, 20.33], [1.55, 6.69, 28.83], [0.22, 9.31, 29.16], [0.25, 9.35, 26.19], [1.56, 6.72, 26.1], [1.56, 6.71, 23.24], [0.24, 9.33, 23.34], [0.23, 9.36, 20.53], [1.55, 6.65, 20.27], [-1.08, 11.95, 28.83], [4.17, 8.0, 29.16], [4.19, 8.03, 26.19], [-1.07, 11.98, 26.1], [-1.07, 11.96, 23.3], [4.19, 8.03, 23.35], [4.11, 8.0, 20.56], [-1.12, 11.99, 20.44], [-2.4, 8.01, 28.83], [2.85, 4.05, 29.16], [2.88, 4.09, 26.19], [-2.39, 8.03, 26.1], [-2.38, 8.03, 23.29], [2.87, 4.09, 23.34], [2.88, 3.97, 20.53], [-2.39, 7.93, 20.41]], "relaxed_positions_A": [[3.29, 9.86, 6.68], [-1.64, 4.93, 8.22], [3.29, 9.86, 9.89], [-1.64, 4.93, 11.49], [3.29, 9.86, 13.13], [-1.74, 4.96, 14.71], [3.23, 9.73, 16.3], [-1.72, 4.8, 17.72], [-3.29, 6.57, 6.68], [-1.64, 8.22, 8.22], [-3.29, 6.57, 9.89], [-1.64, 8.21, 11.49], [-3.29, 6.57, 13.13], [-1.74, 8.21, 14.79], [-3.4, 6.65, 16.6], [-1.57, 8.3, 18.02], [6.57, 6.57, 6.68], [1.64, 1.64, 8.22], [0.0, 13.14, 9.89], [1.64, 1.64, 11.49], [0.0, 0.0, 13.13], [-4.91, 8.2, 14.76], [-6.46, 6.52, 16.55], [1.54, 2.0, 18.06], [-0.0, 3.29, 6.68], [1.64, 4.93, 8.22], [0.0, 3.29, 9.89], [1.64, 4.93, 11.49], [0.0, 3.29, 13.13], [1.71, 5.02, 14.75], [0.06, 3.4, 16.18], [1.46, 5.0, 17.98], [-0.0, 6.57, 6.68], [1.64, 8.22, 8.22], [0.0, 6.57, 9.89], [1.64, 8.21, 11.49], [0.0, 6.57, 13.13], [1.65, 8.12, 14.74], [-0.11, 6.61, 16.37], [1.61, 8.16, 18.0], [-0.0, 9.86, 6.68], [-4.93, 4.93, 8.22], [0.0, 9.86, 9.89], [1.64, 11.5, 11.49], [0.0, 9.86, 13.13], [-4.9, 4.95, 14.77], [0.01, 9.8, 16.35], [1.65, 11.2, 18.06], [3.29, 3.29, 6.68], [4.93, 4.93, 8.22], [-3.29, 9.86, 9.89], [4.93, 4.93, 11.49], [3.29, 3.29, 13.13], [4.97, 4.97, 14.8], [3.29, 3.37, 16.47], [-1.5, 11.33, 18.04], [3.29, 6.57, 6.68], [-1.64, 1.64, 8.22], [3.29, 6.57, 9.89], [4.93, 8.21, 11.49], [3.29, 6.57, 13.13], [4.98, 8.16, 14.73], [3.39, 6.55, 16.55], [-1.46, 1.83, 17.78], [-3.73, 4.02, 28.88], [-5.05, 6.64, 29.22], [-5.03, 6.68, 26.25], [-3.72, 4.05, 26.15], [-3.72, 4.05, 23.32], [-5.03, 6.68, 23.36], [-5.05, 6.67, 20.51], [-3.68, 4.09, 20.39], [0.21, 2.71, 28.88], [-1.11, 5.33, 29.22], [-1.09, 5.36, 26.25], [0.22, 2.73, 26.15], [0.23, 2.73, 23.31], [-1.09, 5.36, 23.36], [-1.03, 5.37, 20.52], [0.2, 2.71, 20.37], [1.53, 6.65, 28.88], [0.21, 9.27, 29.22], [0.23, 9.3, 26.25], [1.54, 6.68, 26.15], [1.54, 6.68, 23.3], [0.23, 9.3, 23.37], [0.22, 9.38, 20.53], [1.56, 6.67, 20.32], [-1.1, 11.91, 28.88], [4.15, 7.95, 29.22], [4.17, 7.99, 26.25], [-1.09, 11.93, 26.15], [-1.09, 11.93, 23.35], [4.17, 7.99, 23.37], [4.1, 8.02, 20.53], [-1.13, 12.0, 20.5], [-2.42, 7.96, 28.88], [2.83, 4.01, 29.22], [2.86, 4.05, 26.25], [-2.41, 7.99, 26.15], [-2.4, 8.0, 23.34], [2.85, 4.05, 23.36], [2.87, 3.97, 20.51], [-2.39, 7.94, 20.46]], "largest_force_eV_per_A": 0.018}, "run_times": ["structure search with the learned potential PET-MAD and D3 (104 atoms): 98 s on 16 vCPUs (AMD EPYC).", "r²SCAN+rVV10 relaxation of a slab in our DFT code, 3 runs (40 to 104 atoms): 186 to 909 s each on 16 vCPUs (AMD EPYC).", "r²SCAN+rVV10 single point of a slab in our DFT code, 3 runs (40 to 104 atoms): 163 to 1,130 s each on 16 vCPUs (AMD EPYC).", "r²SCAN+rVV10 relaxation of a slab in our DFT code, 2 runs (64 atoms): 25 to 57 s each on 16 vCPUs (AMD EPYC, Intel Xeon).", "r²SCAN+rVV10 single point of a slab in our DFT code, 2 runs (64 atoms): 49 to 129 s each on 16 vCPUs (AMD EPYC)."]}